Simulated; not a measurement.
{"formula": "Ga2SnSb", "space_group": "I-42d", "property": "optical response and colour of a metal", "method": {"name": "r²SCAN+rVV10", "program": "dft", "known_error": "In our tests on 21 metals, its reflectance near 633 nm missed the measured one by 4 percentage points in the median, but by 19 to 28 in copper, TiN and AuAl₂, and in an earlier test by 38 in VN."}, "notes": ["The spectrum is that of independent particles, without local fields or spin–orbit coupling. The free electrons' damping isn't calculated, but taken as 0.1 eV. The transitions between bands are smeared by 0.1 eV, and their lifetimes, which would smooth peaks and dips, are left out.", "A reflectance is a flat surface's at normal incidence, and the colour is that of its mirror reflection in daylight. They and ε are means over polarisations. The film is free-standing and has that mean ε, and the sunlight is AM1.5G. The sphere is far smaller than the wavelength, and a value for a range is a mean over photon energy. The dip is the lowest clear local minimum from 390 to 750 nm, and its place is only rough.", "The lowest plasmon is taken as the first energy at which ε₁ rises through zero with an ε₂ under 2, or under 5 if that zero is sharp. The strongest peak of energy loss can lie far higher. Over 8 eV ε₁ often grazes zero, so the plasmon can be many eV wide, and another zero could have counted. Its energy hasn't been tested against measurement."], "structure": {"cell": {"a": 6.171, "c": 12.012}, "sites": [["Ga", "8d", 0.2495, 0.25, 0.125], ["Sn", "4a", 0, 0, 0], ["Sb", "4b", 0, 0, 0.5]], "relaxed_in": "r²SCAN+rVV10", "starting_structure": "a calculated one from the Alexandria database"}, "values": {"unscreened_plasma_energy_of_free_electrons_eV": 4.26, "least_unscreened_plasma_energy_over_polarisations_eV": 4.09, "polarisation_of_plasmon_and_onset": "along c", "lowest_plasmon_eV": 13.93, "interband_onset_eV": null, "reflectance_percent": {"450 nm": 35, "550 nm": 29, "633 nm": 30, "650 nm": 29}, "permittivity_at_633_nm": {"ε1": 4.9, "ε2": 6.9}, "dip_in_reflectance": {"wavelength_nm": 710, "reflectance_percent": 26}, "interband_ε2": {"0.5 eV": 22, "0.75 eV": 14, "1 eV": 14, "1.25 eV": 11, "1.5 eV": 5.5, "2 eV": 6.8, "3 eV": 12, "5 eV": 9.9}, "colour_CIELAB": {"L*": 61, "a*": 3, "b*": -8, "C*": 8}, "sunlight_absorbed_by_an_opaque_piece_percent": 54, "daylight_through_a_10_nm_film_percent": 51, "width_of_hyperbolic_range_eV": 0.0, "absorption_of_a_small_sphere_in_water_um2_per_um3": {"400 to 700 nm": 11, "700 to 1350 nm": 14}, "mean_interband_ε2_from_800_to_2500_nm": 13}, "ground_state": {"method": "r²SCAN+rVV10", "program": "dft", "energy_above_hull_meV_per_atom": 100, "magnetic_order": "none"}, "notes_on_the_results": {"notes": ["The free electrons' plasma energy is 4.26 eV (4.1 across c and 4.6 along c). The plasmon is given for light polarised along c, where the crystal conducts best. That polarisation's ε₁ first rises through zero at 1.62 eV, but with an ε₂ of 5.5 that is too damped to count as a plasmon. The lowest zero that is sharp, or has little loss, is the plasmon at 13.93 eV.", "Up to 8 eV, the mean ε₂ of the transitions between bands has a local peak of 24 at 3.6 eV. For light polarised along c, the ε₂ of the transitions between bands is already over 1 at 0.3 eV, the lowest energy that is looked at, so no onset is given. A clear window, in which it stays under 1 just above the plasmon, is looked for only where the plasmon lies under 5 eV.", "At 633 nm, depending on the polarisation, it reflects 31% across c and 28% along c, a contrast of 3 points.", "Between 0.5 and 5 eV, a small sphere of it in water absorbs with its most prominent peak at 1.52 eV, where its cross-section for each volume is 26 μm² per μm³ and ε is −3.3 + 5.7i for the polarisation that absorbs most. By 5 eV that cross-section has risen further, to 51. The sphere's plasmon needs ε₁ near −3.5 and a small ε₂."]}, "run_times": {"this_property": ["r²SCAN+rVV10 single point with independent-particle optics (8 atoms, 245 k-points, 119 bands, k·p interpolation between the k-points): 74 s on 4 vCPUs (AMD EPYC)."]}}